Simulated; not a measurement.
{"formula": "C13H13NO2S", "space_group": "P2_1", "property": "band gap under pressure", "method": {"name": "r²SCAN+rVV10, from cells of slightly less and more volume with the shape and atoms relaxed, at 0 K", "program": "dft", "known_error": "In our tests of r²SCAN on nine mostly stiff crystals without moments, the gap's dE/d ln V was on average 1.0 eV from the measured one and its dE/dP 7 meV per GPa, though a soft crystal's error per GPa can be many times that."}, "notes": ["Its molecules, chains or layers are only weakly bound to one another, so the modulus, and any slope per GPa, is rough.", "The remaining notes are on the crystal's structure and ground state.", "In a crystal of molecules, the gap in r²SCAN+rVV10 was typically 35 to 45% narrower than by G₀W₀ in our tests."], "caution": "Some of these results are doubtful; see the notes after them.", "values": {"gap_slope_with_pressure_meV_per_GPa": -58.9, "gap_slope_with_log_volume_eV": 0.71, "least_direct_gap_slope_with_log_volume_eV": 0.71, "hydrostatic_bulk_modulus_GPa": 12.0}, "structure": {"cell": {"a": 5.416, "b": 7.932, "c": 13.321, "beta": 98.15}, "sites": [["C", "2a", -0.0116, 0, 0.4832], ["C", "2a", 0.0344, 0.5727, 0.951], ["C", "2a", 0.1017, 0.9374, 0.4031], ["C", "2a", 0.0979, 0.9765, 0.5824], ["C", "2a", 0.1995, 0.6696, 0.9074], ["C", "2a", 0.3245, 0.8896, 0.6049], ["C", "2a", 0.3317, 0.8521, 0.4248], ["C", "2a", 0.3556, 0.7042, 0.0781], ["C", "2a", 0.3827, 0.7451, 0.9803], ["C", "2a", 0.3821, 0.2591, 0.2708], ["C", "2a", 0.4408, 0.8283, 0.5261], ["C", "2a", 0.459, 0.7915, 0.3437], ["C", "2a", 0.4845, 0.2586, 0.827], ["H", "2a", 0.0096, 0.0257, 0.6446], ["H", "2a", 0.1241, 0.0018, 0.0849], ["H", "2a", 0.1057, 0.9078, 0.2626], ["H", "2a", 0.1867, 0.5669, 0.5336], ["H", "2a", 0.1879, 0.6874, 0.8263], ["H", "2a", 0.2158, 0.3003, 0.3019], ["H", "2a", 0.3409, 0.2563, 0.1886], ["H", "2a", 0.3713, 0.3653, 0.8461], ["H", "2a", 0.3549, 0.1581, 0.7973], ["H", "2a", 0.3607, 0.2297, 0.6348], ["H", "2a", 0.3835, 0.2612, 0.4598], ["H", "2a", 0.4362, 0.1334, 0.2995], ["H", "2a", 0.5292, 0.8285, 0.9626], ["O", "2a", 0.0104, 0.4597, 0.6925], ["O", "2a", 0.4158, 0.8739, 0.7051], ["N", "2a", 0.3676, 0.8129, 0.2502], ["S", "2a", 0.1021, 0.5737, 0.0806]], "relaxed_in": "r²SCAN+rVV10", "starting_structure": "a measured one from the Crystallography Open Database"}, "ground_state": {"method": "r²SCAN+rVV10", "program": "dft", "energy_above_hull_meV_per_atom": 223, "band_gap_eV": 2.51, "magnetic_order": "none"}, "notes_on_the_results": {"notes": ["With 2% less and more volume (steps of 0.02 in ln V), and the shape and atoms relaxed, the pressure changes by +0.26 and −0.22 GPa, which is a bulk modulus of 12.0 GPa. Each 1% of volume changes a by 0.38%, b by 0.45% and c by 0.17%, and the angles too.", "The r²SCAN+rVV10 gap changes by −15 meV when squeezed and by +14 meV when stretched, so dE/d ln V is 0.71 eV and dE/dP is −58.9 meV per GPa.", "The gap stays direct, so the least direct gap has nearly the same slope.", "A slope of under 1 eV in the volume is within the method's error, so even its sign is unsure.", "The remaining notes are on the crystal's structure and ground state.", "Its volume ends 8% smaller than in the measured structure from which it began. The calculation leaves out thermal and zero-point expansion."]}, "run_times": {"this_property": ["r²SCAN+rVV10 relaxation in a fixed cell, 7 runs (60 atoms, 72 k-points): from 22 s (1 step) to 4.3 min (13 steps) on 16 vCPUs, summing to 15 min.", "r²SCAN+rVV10 single point with band energies, 3 runs (60 atoms, bands at 33 k-points): from 24 s to 34 s (both of those: 24 k-points) on 16 vCPUs (Intel Xeon), summing to 82 s.", "Together these used 4.4 vCPU-hours."]}}